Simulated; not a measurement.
{"formula": "BaCaAg2Au2", "space_group": "P-3m1", "property": "Mössbauer parameters", "of": {"nucleus": "197Au"}, "method": {"name": "r²SCAN", "program": "dft", "known_error": "Those of linear gold(I) were 11 to 38% too small, and those of square-planar gold(III) up to 1.9 mm/s off, most of all where the measured one is near zero."}, "notes": ["Spin–orbit coupling is left out, which can move the gradients at and beside Au. In our tests it moved some heavy elements' by next to nothing, and Bi's in Bi₂Se₃ by over half.", "The line was fitted to shifts from −1.47 to +2.45 mm/s, so one outside that range may be further off."], "values": {"sites": {"Au": {"isomer_shift_mm_per_s": null, "quadrupole_splitting_mm_per_s": 1.91, "Vzz_1e21_V_per_m2": 18.0, "asymmetry": 0, "Vzz_axis": "along c"}}}, "structure": {"cell": {"a": 4.781, "c": 7.802}, "sites": [["Ba", "1a", 0, 0, 0], ["Ca", "1b", 0, 0, 0.5], ["Ag", "2d", "1/3", "2/3", 0.3017], ["Au", "2d", "1/3", "2/3", 0.7081]], "relaxed_in": "r²SCAN", "starting_structure": "a calculated one from the Alexandria database"}, "ground_state": {"method": "r²SCAN", "program": "dft", "energy_above_hull_meV_per_atom": 10, "magnetic_order": "none"}, "notes_on_the_results": {"notes": ["The parameters are for atoms at rest. Velocities are for the γ ray of 77.3 keV. The splitting has the sign of eQVzz, for the ground level's tabulated quadrupole moment Q of +547 mb (Stone, IAEA, INDC(NDS)-0833, 2021).", "At Au the isomer shift comes out as +5.44 mm/s.", "By Löwdin's projections in the DFT code, Au's d orbitals hold 9.76 electrons, and dxy + dx²−y² − (dxz + dyz)/2 − dz² is −0.02, with z along the axis of Vzz. These counts move charge from anions to cations, so they compare only between sites with like neighbours, and to about 0.03 electron. A positive imbalance makes Vzz more positive, but uneven p orbitals, which aren't counted, often outweigh it.", "The isomer shift is against a source in Pt, from the density at the nucleus by a straight line that is fitted to the measured shifts of 12 sites. It misses those by nearly a fifth of their range, so the shift isn't given as a value."]}, "run_times": {"this_property": ["r²SCAN single point with electric field gradients (6 atoms, 3,179 k-points): 1.8 min on 4 vCPUs (Intel Xeon).", "r²SCAN single point with electric field gradients on a coarser k-mesh as a check (6 atoms, 1,352 k-points): 30 s on 4 vCPUs (Intel Xeon).", "r²SCAN single point (6 atoms, 756 k-points): 18 s on 4 vCPUs (AMD EPYC).", "Together these used 11 vCPU-minutes."]}}